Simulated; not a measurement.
{"formula": "Ca3BiP", "space_group": "P2/m", "property": "relaxed structure and formation energy", "method": {"name": "r²SCAN+rVV10", "program": "our DFT code"}, "notes": ["A learned potential took the relaxation's first steps, and DFT finished it. No distortion of lower symmetry was looked for, except any that an order of spins or orbitals brings, so the crystal may be unstable against one.", "The hull is built from a list of measured and predicted phases of these elements, in the same method. Most of those were relaxed by a learned potential and then loosely by DFT, which in a few left the potential's cell as it was.", "Without spin–orbit coupling, which lowers free atoms of Tl, Pb, Bi and Po, the cohesive energy is too high.", "A label such as Ca1 counts that element's sites, in the structure's order.", "The formation energy is relative to fcc Ca, rhombohedral Bi and black P (measured enthalpies usually start from red P or else from white P, which lies higher)."], "caution": "Some of these results are doubtful; see the notes after them.", "structure": {"cell": {"a": 6.742, "b": 5.383, "c": 8.355, "beta": 92.76}, "sites": [["Ca", "1a", 0, 0, 0], ["Ca", "1d", 0.5, 0, 0], ["Ca", "2m", 0.2278, 0, 0.3823], ["Ca", "2n", 0.2407, 0.5, 0.7622], ["Bi", "2n", 0.261, 0.5, 0.1693], ["P", "2m", 0.2208, 0, 0.7117]], "relaxed_in": "r²SCAN+rVV10", "before_relaxation": {"source": "a calculated one from the Alexandria database", "space_group": "P2/m", "cell": {"a": 6.884, "b": 5.418, "c": 8.406, "beta": 93.98}, "sites": [["Ca", "1a", 0, 0, 0], ["Ca", "1d", 0.5, 0, 0], ["Ca", "2m", 0.2208, 0, 0.3852], ["Ca", "2n", 0.2355, 0.5, 0.7637], ["Bi", "2n", 0.2663, 0.5, 0.1714], ["P", "2m", 0.2103, 0, 0.7142]]}}, "values": {"formation_energy_eV_per_atom": -1.159, "energy_above_hull_meV_per_atom": 64, "cohesive_energy_eV_per_atom": 3.71, "band_gap_eV": 0.0, "states_at_fermi_level_per_eV_per_atom": 0.014, "unenhanced_sommerfeld_coefficient_mJ_per_K2_per_mol_of_atoms": 0.03, "density_g_per_cm3": 3.95, "volume_Å3_per_atom": 30.29, "magnetic_order": "none", "formation_energy_with_spin_orbit_eV_per_atom": -1.146, "band_gap_with_spin_orbit_eV": 0.0, "states_at_fermi_level_with_spin_orbit_per_eV_per_atom": 0.018, "dimensions_of_bonding": 3, "is_polar": false, "nearest_neighbours_Å": {"Ca–P": 2.73, "Ca–Bi": 3.24}, "neighbours": {"Ca1": "2 P at 2.89 Å (180° apart), 4 Ca (2 at 3.37 and 2 at 3.48 Å) and 4 Bi at 3.48 Å", "Ca2": "2 P at 2.98 Å (180° apart), 2 Ca at 3.37 Å and 4 Bi at 3.47 Å", "Ca3": "2 P at 2.75 and 3.09 Å and 2 Bi at 3.24 Å [CaP₂Bi₂, with angles of 87, 101, 112 and 124°; 1 more P at 3.84 Å]", "Ca4": "2 P at 2.73 Å (162° apart) and 3 Bi (1 at 3.38, 1 at 3.40 and 1 at 3.46 Å)", "Bi": "9 Ca at 3.24 to 3.48 Å", "P": "6 Ca at 2.73 to 3.09 Å"}, "lowest_mixture_of_other_formulas": null, "energy_above_that_mixture_meV_per_atom": null}, "notes_on_the_results": {"notes": ["The values with spin–orbit coupling rest on a further run, with no atom moved. All the others leave it out. In our tests on six compounds, our DFT code and VASP differed by 0.01 eV per atom on average in the coupling's effect on the formation energy. The coupling's change in the states at the Fermi level is only rough, above all near a band's edge, since its tetrahedra aren't corrected for the bands' curvature.", "The states at the Fermi level are averaged over about 0.1 eV. The mesh of k-points doesn't resolve so few, so they and the Sommerfeld coefficient are only rough.", "The crystal lies 64 meV per atom above another structure of this formula, one from OQMD in space group Pnma. That structure has a formation energy of −1.223 eV per atom and 30.9 Å³ per atom, and is listed with 20 atoms in its primitive cell. On its own mesh of k-points, that structure's gap is 1.4 eV in r²SCAN+rVV10.", "No moments survive from a start with parallel spins.", "Any gap is under 0.05 eV, as the valence and conduction bands touch or nearly do. They are at most 0.01 eV apart.", "With spin–orbit coupling any gap is at most 0.05 eV.", "Its bands, in r²SCAN+rVV10, touch or overlap only slightly, and that functional can close a real gap."], "on_the_method": {"known_error": "On compounds with a large volume per atom in our tests, it missed measured formation enthalpies by 0.06 eV per atom and volumes by 1.7% on average. Its competing phases and elements may have used any of our builds. Put on one zero, their energies agreed within 0.13 meV per atom in nine of ten, but about one magnetic run in fifty ended in another state."}}, "run_times": {"relaxation_and_ground_state": ["The learned potential PET-MAD, first guess at the structure, which DFT may not use (10 atoms): 10 s on 4 vCPUs (Intel Xeon).", "Our DFT code, r²SCAN+rVV10 single point, 2 runs (10 atoms): 16 s (120 k-points, light settings) and 25 s (36 k-points, spin-polarised) on 4 vCPUs (Intel Xeon).", "Our DFT code, r²SCAN+rVV10 single point, 2 runs (10 atoms): 9 s (120 k-points, spin-polarised, light settings) and 12 s (288 k-points) on 16 vCPUs (Intel Xeon).", "Our DFT code, r²SCAN+rVV10 relaxation (10 atoms, 120 k-points, 5 steps): 7 s on 16 vCPUs (AMD EPYC).", "Our DFT code, r²SCAN+rVV10 single point with band energies, 3 runs (10 atoms, 144 k-points): from 5 s (bands at 20 k-points) to 12 s (bands at 5 k-points) on 16 vCPUs, summing to 24 s.", "Our DFT code, r²SCAN+rVV10 single point with density of states (10 atoms, 72 k-points, 576-point k-mesh for the density of states): 25 s on 16 vCPUs (Intel Xeon).", "Our DFT code, r²SCAN+rVV10+SOC single point with density of states (10 atoms, 72 k-points, 576-point k-mesh for the density of states): 3.3 min on 16 vCPUs (Intel Xeon).", "Our DFT code, r²SCAN+rVV10+SOC single point with band energies (10 atoms, 72 k-points, bands at 15 k-points): 9 s on 16 vCPUs (AMD EPYC).", "Together these used 79 vCPU-minutes."]}}